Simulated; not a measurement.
{"formula": "Ta3Nb", "space_group": "Fm-3m", "property": "plasma frequency and Fermi velocity", "method": {"name": "r²SCAN", "program": "The DFT code and BoltzTraP2 26.3.1", "known_error": "In our tests on 28 metals, its plasma frequencies missed the measured ones by 13% in the median and were mostly too high, most of all in the magnets Fe and FeSn, at 1.7 and 2.6 times the measured."}, "notes": ["BoltzTraP2 interpolated the bands from 104 irreducible k-points. The sums over the Fermi surface are at 300 K, without spin–orbit coupling. The plasma frequency is Drude's, unscreened. All electrons are taken to have one mean free path λ, which isn't calculated. Correlations that make electrons heavier are left out."], "structure": {"cell": {"a": 6.61}, "sites": [["Ta", "4a", 0, 0, 0], ["Ta", "8c", 0.25, 0.25, 0.25], ["Nb", "4b", 0.5, 0.5, 0.5]], "relaxed_in": "r²SCAN", "starting_structure": "a calculated one from the Open Quantum Materials Database"}, "values": {"plasma_frequency_eV": 8.74, "rms_fermi_velocity_1e5_m_per_s": 6.48, "resistivity_times_mean_free_path_1e-16_ohm_m2": 4.33}, "ground_state": {"method": "r²SCAN", "program": "dft", "energy_above_hull_meV_per_atom": 10, "magnetic_order": "none"}, "notes_on_the_results": {"notes": ["On their own k-mesh, these sums have 1.26 states per eV and atom at the Fermi level."]}, "run_times": {"this_property": ["r²SCAN single point with band energies, 3 runs (4 atoms, 9×9×9 k-mesh): from 5 s (bands at 45 k-points) to 12 s (bands at 320 k-points) on 4 vCPUs (AMD EPYC), summing to 24 s.", "BoltzTraP2, band interpolation and Boltzmann transport, 2 runs (4 atoms, 5 bands): 15 s (104 irreducible k-points) and 19 s (45 irreducible k-points) on 4 vCPUs (AMD EPYC).", "Together these used 3.9 vCPU-minutes."]}}